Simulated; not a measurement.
{"formula": "Y2Ni3Si2", "space_group": "C2/m", "property": "orbital make-up of the electronic states", "method": {"name": "r²SCAN, with Löwdin's projections of the states", "program": "our DFT code", "known_error": "In our tests on 61 crystals, our DFT code and VASP agreed within 0.05 eV on a centre and 1 point on a share nine times in ten, but another choice of orbitals often changes a share by 10 to 60% of itself, and typically moves a centre by 0.1 eV, or by 0.3 for an early metal's d and 0.7 for a metal's p."}, "notes": ["Our DFT code projects the states on free atoms' orbitals, made orthogonal by Löwdin's method, and our own script averages over energy, so counts and shares are approximate.", "A shell's centre is the mean energy of the middle 80% of its filled states, over all its element's atoms, and its marks are the means around their 10% and 90% points. Its count includes its share of the bonds, so a formally empty shell has one too.", "Energies are from the Fermi level, and states are counted down to −12 eV, or −17 for Y 4d and Si 3p. A shell may have gaps between its marks, so its centre is a mean and needn't be a level. Weight in a distant band can pull a mark far out, and the centre too.", "Densities of states are of both spins, and are converged to about 5%, except beside narrow peaks and in dips. Those at the Fermi level are averaged over about 0.1 eV, so beside a steep edge they take in its tail.", "The rest of the states lies in shells that aren't named, such as most elements' outer s, or in no orbital, as between the atoms. Most metals' empty p shells aren't projected on, so their neighbours' counts and shares take in part of that weight.", "The d shell of Y is wide enough to take in part of the neighbours' states, so its weight in the filled states and at the Fermi level can be too high."], "structure": {"cell": {"a": 10.281, "b": 3.697, "c": 6.675, "beta": 117.51}, "sites": [["Y", "4i", 0.3677, 0, 0.2415], ["Ni", "2a", 0, 0, 0], ["Ni", "4i", 0.1451, 0, 0.4252], ["Si", "4i", 0.3569, 0, 0.7806]], "relaxed_in": "r²SCAN", "starting_structure": "a calculated one from the Alexandria database"}, "values": {"filled_shells": {"Y 4d": {"electrons_per_atom": 2.2, "centre_eV": -2.19, "lower_mark_eV": -6.5, "upper_mark_eV": -0.3}, "Ni 3d": {"electrons_per_atom": 8.9, "centre_eV": -2.04, "lower_mark_eV": -3.6, "upper_mark_eV": -0.9}, "Si 3p": {"electrons_per_atom": 3.1, "centre_eV": -3.45, "lower_mark_eV": -5.7, "upper_mark_eV": -0.8}}, "states_at_the_fermi_level_per_eV_per_atom": 0.65, "mean_states_per_eV_per_atom_in_ranges_from_the_fermi_level": {"−1.5 to 0 eV": 1.08, "−0.3 to 0 eV": 0.74, "0 to 0.3 eV": 0.59, "0 to 1.5 eV": 0.49}, "shares_at_the_fermi_level_percent": {"Y 4d": 37, "Ni 3d": 34, "Si 3p": 17, "the rest": 12}, "states_at_the_fermi_level_per_eV_per_atom_of_its_element": {"Y 4d": 0.84, "Ni 3d": 0.53, "Si 3p": 0.38}}, "ground_state": {"method": "r²SCAN", "program": "our DFT code", "energy_above_hull_meV_per_atom": 65, "magnetic_order": "none"}, "notes_on_the_results": {"notes": ["Within 1.5 eV of the Fermi level the density of states, per eV and atom and averaged over about 0.1 eV, is highest (2.13) at −1.25 eV. It stays above half of that from −2.88 to −1.02 eV, which reaches beyond those 1.5 eV. Within 1.5 eV of the Fermi level it is lowest (0.27) at +1.00 eV.", "The remaining notes are on the crystal's structure and ground state.", "Another structure of this formula, one built by analogy with a form of La₂Ni₃Si₂, in space group P2_1/c, lies 20 meV per atom below the crystal."]}, "run_times": {"this_property": ["Our DFT code, r²SCAN single point with density of states (7 atoms, 11×11×11 k-mesh, 20×20×20 k-mesh for the density of states): 61 s on 16 vCPUs (AMD EPYC)."]}}